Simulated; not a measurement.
{"property": "formation energy and charge levels of a defect in a 2D semiconductor or insulator", "host": "monolayer GaS (GaSe type)", "formula": "GaS", "defect": "Zn on a site of Ga", "symbol": "Zn_Ga", "series": ["Atoms on a site of Ga, in monolayer GaS, with what is put in changing", "Monolayers with Zn on the site of a cation, with the host changing"], "method": "Plane-wave PAW DFT in our DFT code, on a free-standing monolayer that repeats only in its plane, with no symmetry and no vibrations. r²SCAN+rVV10 made 62 rough relaxations in a cell of 48 sites at one k-point, from different sites, remade bonds, random moves and net spins, and from the lowest neutral shapes among 120 relaxations in the learned potential PET-MAD and in another. r²SCAN+rVV10 relaxed the lowest few at each charge in the main cell of 144 sites at Γ, and HSE06, which has no dispersion here, relaxed the lowest few of those, and each charge's shape at the next. r²SCAN+rVV10 also tried HSE06's lowest. rev-vdW-DF2 relaxed only r²SCAN+rVV10's lowest, or failing that HSE06's. Each of these three functionals has its own lattice, which is held. Forces were brought under 0.025 eV/Å. The charges from −2 to +2 were tried. The screened hybrid is a single point on HSE06's structure. It is r²SCAN with a share of exact exchange that follows the sheet's calculated screening, from 15% at short range to 100% at long range. Spin–orbit coupling is only in the values that name it, which are single points with any moment along the normal. Each listed charge's lowest state in the main cell was tested by our DFT code's search for lower electronic states. A charged cell is corrected to a lone defect by our own form of the dielectric-slab correction (after Komsa and others, Phys. Rev. X 4, 031044), with r²SCAN+rVV10's static polarisabilities and the far atoms' potentials.", "lab_check_and_known_error": "This kind missed its lab check for levels, sites and ionisation energies, and passed it for the type of doping. The levels were measured by tunnelling in Mo and W dichalcogenides on substrates, while these sheets are free, and are themselves uncertain by 0.1 to 0.35 eV. With spin–orbit shifts added, HSE06's one-electron levels missed 21 measured depths by 0.30 eV on average (14% of the gap, against a mark of 10%), mostly by being shallower, and ordered 87% of clearly different pairs rightly. Its charge transition levels missed 12 by 0.29 eV (15%), the screened hybrid's by 0.27 (14%), and both ordered only 55% rightly. HSE06 had the measured type of doping in 24 of 26 cases, and the site, shape or spin in 10 of 14, some of them measured on thicker crystals, and two hosts' ionisation energies missed by 3% on average. Before doubtful measurements were set aside those were 25 of 29, 10 of 15 and, for three hosts, 6%. No formation energy was checked against a measurement. In r²SCAN+rVV10, and mostly in Mo and W dichalcogenides, a cell about twice as large moved formation energies and levels by 0.02 eV on average (under 1% of the mean energy or gap), though a shallow carrier's can move by 0.2. In that functional VASP repeated 49 formation energies to 0.02 eV on average (0.7% of their mean size), and 99 levels to under 0.01 eV (0.3% of the gap). In 59 cases from across this kind, a search with three times the starts found an HSE06 state that was over 0.1 eV lower (4% of a typical gap) at 10 of 195 charges, by up to 0.85 eV, though at none in a Mo or W dichalcogenide.", "definitions": "A defect counts as named while its guests stay near their sites and no other atom leaves its own by most of a bond. Other defects of the same atoms, such as swaps, weren't searched in full. Charge transition levels are thermodynamic, between the lowest shapes and spins found at each charge, and include the weakly screened energy of charging a sheet in vacuum. Of the band gaps, only the screened hybrid's and G₀W₀'s have that energy too, so a level just beyond another method's edge (a negative depth) can be inside a free sheet's gap. The screened hybrid's depths can be a few tenths of an eV too large, as its gap is mostly wider than G₀W₀'s and lacks spin–orbit coupling. A substrate or a dielectric would narrow the gap, and make donors and acceptors shallower. A carrier spreads over the cell if its mean weight on the outer half of the atoms is over 60% of that on all. A charge that is only such a carrier isn't counted, and a method that doesn't hold a charge has no value for its levels. A defect that is positive at mid-gap acts as a donor, and one that is negative as an acceptor, while a neutral one may still be a deep trap. There two charges are given where a level lies within 0.1 eV, and a neutral defect's spread carrier counts as given up. The screening length is 2π times the in-plane polarisability. One-electron levels are Kohn–Sham eigenvalues above that method's valence band, aligned by the far atoms with no charge correction. They're among the ten bands on either side of the last filled one, less those that spread over the cell. Without spin or spin–orbit coupling each holds two electrons. HSE06's solid reservoirs have r²SCAN+rVV10's cells, which are scaled to its own minimum unless they hold layers, chains or molecules. In a limit that is rich in one of the host's elements, the monolayer sets the other's, and no further compound is considered. A method in which the monolayer is unstable against its elements has no such limits. Heights count from the bent sheet, and nearest atoms are in Å from the defect's middle, with z along the normal. Moments are Hirshfeld's. A small v is a vacancy.", "notes": ["At the charge +2, r²SCAN+rVV10 didn't hold a further hole at the defect.", "At the charge -2, r²SCAN+rVV10 didn't hold a further electron at the defect."], "host_values": {"lattice_constants_Å": {"HSE06": [3.598], "r²SCAN+rVV10": [3.577], "rev-vdW-DF2": [3.61]}, "bonds_in_HSE06_Å": {"Ga–S": [2.33], "Ga–Ga": [2.46]}, "band_gap_eV": {"HSE06": 3.24, "screened hybrid": 4.29, "r²SCAN+rVV10": 2.81, "rev-vdW-DF2": 2.43, "r²SCAN+rVV10 with spin–orbit coupling": 2.8, "G₀W₀ from r²SCAN, on HSE06's structure": 4.25}, "valence_band_from_the_vacuum_eV": {"HSE06": -6.78, "screened hybrid": -7.34, "r²SCAN+rVV10": -6.49, "rev-vdW-DF2": -6.45, "r²SCAN+rVV10 with spin–orbit coupling": -6.49}, "static_screening_length_in_r²SCAN+rVV10_Å": 32.8, "carriers_trapped_by_the_perfect_sheet": {"about": "In the same cells and methods, the sheet with no defect was searched for a pair of holes or of electrons that traps itself, from joined atoms and broken bonds, and in HSE06 for a single carrier, from a few distortions. A positive depth means that they are lower trapped than in the band, and a negative one that the state is metastable. No barrier to trapping was calculated, and none of this was checked against a measurement.", "states": [{"carriers": "two electrons", "structure_in_HSE06": "Of the host's atoms, these have drawn together: Ga–Ga from 4.36 to 2.71 Å. Of the host's atoms, these have drawn apart: Ga–S from 2.33 to 3.26 Å and Ga–S from 2.33 to 3.27 Å.", "transition": "(0/-2)", "below_the_conduction_band_eV": {"HSE06": -0.64, "screened hybrid": -0.13, "r²SCAN+rVV10": -0.77}}, {"carriers": "a hole", "structure_in_HSE06": "No bond is made or broken. The largest moment is 0.12 μB, on Ga.", "transition": "(+1/0)", "above_the_valence_band_eV": {"HSE06": -0.27, "screened hybrid": 0.25}}, {"carriers": "two holes", "structure_in_HSE06": "Of the host's atoms, these have drawn apart: Ga–Ga from 2.46 to 4.32 Å.", "transition": "(+2/0)", "above_the_valence_band_eV": {"HSE06": -0.43, "screened hybrid": 0.01, "r²SCAN+rVV10": -0.83}}]}, "formation_energy_eV_per_formula_unit": {"HSE06": -1.55, "r²SCAN+rVV10": -1.46, "rev-vdW-DF2": -1.28}}, "formation_energy_when_neutral_eV": {"from hcp Zn and solid Ga (Cmce)": {"HSE06": 1.03, "r²SCAN+rVV10": 1.01, "rev-vdW-DF2": 0.93}, "on the two limits": "They are lower bounds, since a guest's own compounds with the host's elements may form first, which can raise them by several eV.", "Ga-rich, with Zn from hcp Zn": {"HSE06": 1.03, "r²SCAN+rVV10": 1.01, "rev-vdW-DF2": 0.93}, "S-rich, with Zn from hcp Zn": {"HSE06": -0.52, "r²SCAN+rVV10": -0.45, "rev-vdW-DF2": -0.35}}, "charge_with_the_Fermi_level_at_mid_gap": {"HSE06": "-1", "screened hybrid": "-1", "r²SCAN+rVV10": "-1", "rev-vdW-DF2": "-1"}, "charges_stable_within_the_gap": {"HSE06": [1, 0, -1], "screened hybrid": [1, 0, -1]}, "charge_transition_levels": [{"transition": "(+1/0)", "from_the_vacuum_eV": {"HSE06": -5.89, "screened hybrid": -6.09, "r²SCAN+rVV10": -6.19, "rev-vdW-DF2": -6.21, "r²SCAN+rVV10 with spin–orbit coupling": -6.19}, "above_the_valence_band_eV": {"HSE06": 0.88, "screened hybrid": 1.25, "r²SCAN+rVV10": 0.3, "rev-vdW-DF2": 0.24, "r²SCAN+rVV10 with spin–orbit coupling": 0.3}, "below_the_conduction_band_eV": {"HSE06": 2.36, "screened hybrid": 3.05, "r²SCAN+rVV10": 2.5, "rev-vdW-DF2": 2.19, "r²SCAN+rVV10 with spin–orbit coupling": 2.5}}, {"transition": "(0/-1)", "from_the_vacuum_eV": {"HSE06": -5.5, "screened hybrid": -5.52, "r²SCAN+rVV10": -5.49, "rev-vdW-DF2": -5.58, "r²SCAN+rVV10 with spin–orbit coupling": -5.49}, "above_the_valence_band_eV": {"HSE06": 1.27, "screened hybrid": 1.81, "r²SCAN+rVV10": 1.0, "rev-vdW-DF2": 0.86, "r²SCAN+rVV10 with spin–orbit coupling": 1.0}, "below_the_conduction_band_eV": {"HSE06": 1.97, "screened hybrid": 2.48, "r²SCAN+rVV10": 1.81, "rev-vdW-DF2": 1.57, "r²SCAN+rVV10 with spin–orbit coupling": 1.8}}], "agreement_of_the_methods": "HSE06, r²SCAN+rVV10 and rev-vdW-DF2 agree on the sign of the formation energy from the elements, and span 0.10 eV, or 10% of the largest. HSE06, screened hybrid, r²SCAN+rVV10 and rev-vdW-DF2 agree on its charge at mid-gap. From the vacuum, the 4 functionals' (+1/0) levels span 0.32 eV, or 10% of HSE06's gap. From the vacuum, the 4 functionals' (0/-1) levels span 0.09 eV, or 3% of HSE06's gap.", "states": [{"charge": 1, "method": "HSE06", "net_spin_μB": 0, "structure": "One Zn lies 1.01 Å outwards from a site of Ga, with 3 S at 2.24 Å. From it, that site's other neighbours are 1 Ga at 4.31 Å.", "Bader_charges_e": ["Zn +0.94"], "one_electron_levels_in_the_gap_eV": {"HSE06": ["2.79: empty, 57% on Ga, 35% on S, 8% on Zn", "2.99: empty, 51% on Ga, 47% on S"], "r²SCAN+rVV10 with spin–orbit coupling": ["2.08 (×2): empty", "2.53 (×2): empty"]}, "charge_correction_eV": 0.81, "nearest_atoms": ["Zn 0.00 0.00 2.21", "S 0.00 2.23 2.37", "S 1.93 -1.12 2.37", "S -1.93 -1.12 2.37", "Ga 0.00 0.00 -2.10"]}, {"charge": 0, "method": "HSE06", "net_spin_μB": 1, "structure": "One Zn lies 0.27 Å outwards from a site of Ga, with 3 S at 2.30 Å and 1 Ga at 2.78 Å.", "largest_moments_μB": ["Ga 0.31", "Zn 0.16", "S 0.10", "S 0.10", "S 0.10", "S 0.06", "S 0.06"], "Bader_charges_e": ["Zn +0.79"], "one_electron_levels_in_the_gap_eV": {"HSE06": ["0.26: up, filled, 59% on S, 31% on Ga, 10% on Zn", "1.53: down, empty, 47% on S, 36% on Ga, 17% on Zn"], "r²SCAN+rVV10 with spin–orbit coupling": ["0.22: filled", "0.85: empty"]}, "nearest_atoms": ["Zn 0.00 0.00 1.52", "S 0.00 2.16 2.29", "S -1.87 -1.08 2.29", "S 1.87 -1.08 2.30", "Ga 0.00 0.00 -1.26"]}, {"charge": -1, "method": "HSE06", "net_spin_μB": 0, "structure": "One Zn lies 0.08 Å outwards from a site of Ga, with 3 S at 2.38 Å and 1 Ga at 2.44 Å.", "Bader_charges_e": ["Zn +0.69"], "one_electron_levels_in_the_gap_eV": {"HSE06": ["0.11 (×2): filled, 64% on S, 36% on Ga", "0.48: filled, 57% on S, 30% on Ga, 13% on Zn"], "r²SCAN+rVV10 with spin–orbit coupling": ["0.10 (×4): filled", "0.48 (×2): filled"]}, "charge_correction_eV": 0.79, "nearest_atoms": ["Zn 0.00 0.00 1.35", "Ga 0.00 0.00 -1.09", "S 1.85 -1.07 2.39", "S 0.00 2.14 2.40", "S -1.85 -1.07 2.39", "Ga 3.56 -0.03 1.27", "Ga -1.75 3.10 1.27", "Ga 1.80 -3.07 1.27", "Ga -3.56 -0.03 1.27", "Ga 1.75 3.10 1.27", "Ga -1.81 -3.06 1.27"]}], "run_times": ["r²SCAN+rVV10 single point in our DFT code (48 atoms): 14 s on 4 vCPUs (AMD EPYC).", "r²SCAN+rVV10 rough relaxations of the search, up to eight in turn, in our DFT code, 16 runs (48 atoms): 36 to 1,684 s each on 4 vCPUs (AMD EPYC, Intel Xeon).", "relaxations with a learned potential, and not DFT (48 atoms): 11 s on one shared H100.", "relaxations with the learned potential PET-MAD, and not DFT (48 atoms): 69 s on 16 vCPUs (AMD EPYC).", "r²SCAN+rVV10 single point in our DFT code, 5 runs (144 atoms): 38 to 129 s each on 16 vCPUs (AMD EPYC, Intel Xeon).", "r²SCAN+rVV10 relaxation in our DFT code, 6 runs (144 atoms): 56 to 176 s each on 16 vCPUs (AMD EPYC, Intel Xeon).", "HSE06 single point in our DFT code (144 atoms): 14 s on one H200.", "HSE06 relaxation in our DFT code, 8 runs (144 atoms): 190 to 506 s each on 16 vCPUs (AMD EPYC, Intel Xeon).", "HSE06 search for a lower electronic state in our DFT code, 3 runs (144 atoms): 28 to 34 s each on one H200.", "r²SCAN+rVV10 search for a lower electronic state in our DFT code, 3 runs (144 atoms): 109 to 160 s each on 16 vCPUs (AMD EPYC).", "screened hybrid single point in our DFT code (144 atoms): 35 s on one H200.", "screened hybrid single point with a search for a lower electronic state in our DFT code, 3 runs (144 atoms): 37 to 86 s each on one H200.", "rev-vdW-DF2 single point in our DFT code (144 atoms): 43 s on 16 vCPUs (AMD EPYC).", "rev-vdW-DF2 relaxation with a search for a lower electronic state in our DFT code, 3 runs (144 atoms): 79 to 168 s each on 16 vCPUs (AMD EPYC, Intel Xeon).", "r²SCAN+rVV10 spin–orbit single point in our DFT code (144 atoms): 12 s on one H200.", "r²SCAN+rVV10 spin–orbit single point with a search for a lower electronic state in our DFT code, 3 runs (144 atoms): 12 to 28 s each on one H200."]}